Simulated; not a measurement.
{"formula": "BaDy2CoO5", "space_group": "Immm", "property": "magnetic ordering temperature, exchange couplings and magnons", "method": {"name": "r²SCAN linear response, with a classical Monte Carlo", "program": "Our DFT code and UppASD 6.0.2", "known_error": "On insulators it came within a fifth of the measured ordering temperature for 10 of 16 in our first test, but within a quarter for only 3 of 11 in a second, where it gave 0.5 to 5 times the measured one."}, "notes": ["The spins are turned slightly, with all the electrons free to relax, and the energy is mapped on E = −Σ J e·e over pairs of unit vectors, so a positive J favours parallel spins.", "The magnons are from linear spin-wave theory without anisotropy.", "The response is on a k-mesh of 75 points, with 192 empty bands and a smearing of 0.05 eV.", "The response leaves out the U with which the crystal was relaxed.", "The Curie–Weiss temperature is much rougher than an ordering temperature, and can have the wrong sign where couplings compete.", "A coupling's neighbours are the number of such pairs that an atom of its first site has, on average.", "With the same couplings, quantum spins S would have mean-field and Curie–Weiss temperatures (S + 1)/S times as large as these classical ones.", "The remaining notes are on the crystal's structure and ground state.", "A real form can lie above another if it is made at high pressure or temperature. DFT can also misrank two forms, as r²SCAN puts rutile above anatase, and hcp Co above bcc.", "Dy is calculated as trivalent, with its 4f electrons held in the core, so their moment and levels are left out. Its PAW file is pslibrary's, regenerated with an added f projector that was set by agreement with VASP.", "In our tests on oxides, the gap in r²SCAN with a U missed measured ones by 0.5 eV on average, and was about as often too wide as too narrow.", "r²SCAN+U can choose the wrong magnetic order, or give one to a crystal that really has none."], "caution": "Some of these results are doubtful; see the notes after them.", "structure": {"cell": {"a": 3.747, "b": 5.772, "c": 11.476}, "sites": [["Ba", "2a", 0, 0, 0], ["Dy", "4j", 0.5, 0, 0.2965], ["Co", "2c", 0.5, 0.5, 0], ["O", "2d", 0.5, 0, 0.5], ["O", "8l", 0, 0.241, 0.3491]], "relaxed_in": "r²SCAN+U (U = 2.3 eV on Co)", "starting_structure": "a measured one from the Crystallography Open Database"}, "values": {"neel_temperature_without_4f_moments_K": null, "mean_field_temperature_without_4f_moments_K": 331, "curie_weiss_temperature_without_4f_moments_K": -323, "model_keeps_the_order": true, "magnon_bandwidth_meV": 60, "fastest_magnon_speed_km_per_s": 34, "slowest_magnon_speed_km_per_s": 0.5, "mean_spins_with_what_they_induce_μB": {"Co": 2.91}, "chief_couplings": [{"pair": "Co–Co", "distance_Å": 3.75, "neighbours": 2, "spins": "opposed", "J_meV": -42.0}, {"pair": "Co–Co", "distance_Å": 6.69, "neighbours": 8, "spins": "half opposed", "J_meV": -0.09}, {"pair": "Co–Co", "distance_Å": 7.49, "neighbours": 2, "spins": "parallel", "J_meV": 0.7}]}, "ground_state": {"method": "r²SCAN+U", "program": "our DFT code", "energy_above_hull_meV_per_atom": 12, "magnetic_order_without_4f_moments": "antiferromagnetic"}, "notes_on_the_results": {"notes": ["In this calculation it is an insulator. The 4f spins of Dy are left out, since those electrons are held in the core. So these results are for the other spins alone. In the real crystal the 4f spins couple to those, which can change the order, its temperature and its magnons, most where the other spins' own couplings are weak.", "All of one atom's couplings add up to: Co +85.6 meV. In such a sum each counts as positive where it favours this order. The model fades them out between 7 and 14 Å, and each sum is of the faded ones, though the chief couplings are given whole. In the model, parallel spins lie 85 meV per spin above this order, with the structure held.", "In the model this order is stable against every small turn, so no spiral, canting or other order lies lower.", "In a classical Monte Carlo (UppASD) it orders at 18 K, against 331 K in mean field. Its couplings of over a twentieth of the strongest join the spins only into chains. The Monte Carlo's figure then rests on what little holds the order together, and on the shape of the sample that was simulated, so it isn't given as a value. Whether and where the real crystal orders would also depend on quantum fluctuations and on the anisotropy, which is left out.", "The remaining notes are on the crystal's structure and ground state.", "The crystal lies 12 meV per atom above another structure of this formula, one from the Materials Project in space group Pnma."]}, "run_times": {"this_property": ["Our DFT code, r²SCAN single point (18 atoms, 60 k-points, spin-polarised, light settings): 34 s on 4 vCPUs (AMD EPYC).", "Our DFT code, r²SCAN single point with exchange couplings (18 atoms, 75 k-points, spin-polarised): 3.2 min on 16 vCPUs (Intel Xeon).", "UppASD, classical Heisenberg Monte Carlo temperature scan with the model's ground state and spin waves (2 spins and 100 couplings per cell, supercells of some thousands of spins): 38 s on 16 vCPUs (AMD EPYC).", "Together these used 64 vCPU-minutes."]}}